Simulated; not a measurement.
{"formula": "MgCdSe2", "space_group": "P-4m2", "property": "surface energy and band edges", "of": {"face": "(0 0 1)", "termination": "half a plane of Cd, with Se at 1.56 Å beneath it as cut"}, "method": {"name": "r²SCAN+rVV10 on a slab, with HSE06 for the band edges that are marked so", "program": "dft", "known_error": "In our tests on ten faces, ionisation energies were on average 0.4 eV off in HSE06 and 0.8 in r²SCAN, and up to 1.1 and 1.7 too low (MgO), and seven faces' affinities 0.3 and 0.4 eV off on average, and up to 0.9 and 1.2; the surface energy is untested."}, "notes": ["The cut leaves half of one plane on each side, and a face that ends in a whole plane can have very different values.", "The cut breaks 11.0 Cd–Se (2.64 Å) bonds per nm², for the two new faces together.", "The slab is bare and stoichiometric. A learned potential (PET-OMat) chose its cut and starting positions, from which r²SCAN+rVV10 relaxed it, with its middle held. A reconstruction may have been missed.", "The remaining notes are on the crystal's structure and ground state.", "The gap in r²SCAN+rVV10 is typically 20 to 30% too narrow, by our tests."], "caution": "Some of these results are doubtful; see the notes after them.", "values": {"surface_energy_J_per_m2": 0.63, "ionisation_energy_eV": 6.1, "electron_affinity_eV": 4.06, "ionisation_energy_hse06_eV": 6.36, "electron_affinity_hse06_eV": 3.87, "gap_at_face_eV": 2.04, "tensile_surface_stress_averaged_over_directions_N_per_m": -0.1, "outer_atoms_move_out_from_slab_middle_A": {"Cd": -1.32}}, "structure": {"cell": {"a": 4.263, "c": 5.982}, "sites": [["Mg", "1a", 0, 0, 0], ["Cd", "1c", 0.5, 0.5, 0.5], ["Se", "2g", 0, 0.5, 0.2389]], "relaxed_in": "r²SCAN+rVV10", "starting_structure": "a calculated one, made by putting other elements into a structure from the Materials Project or the Crystallography Open Database and relaxing it with the learned potential PET-OMat", "slab": {"atoms": 32, "thickness_A": 23.9, "surface_cell": {"a": 6.03, "b": 6.03, "gamma": 90.0}}}, "ground_state": {"method": "r²SCAN+rVV10", "program": "dft", "energy_above_hull_meV_per_atom": 14, "magnetic_order": "none"}, "notes_on_the_results": {"notes": ["Relaxing moves Cd atoms by up to 1.3 Å, so the values are of a face that has rearranged, and may no longer end as it was cut."]}, "run_times": {"this_property": ["The learned potential PET-OMat, first guess at the structure, which DFT may not use (4 atoms): 9 s on 4 vCPUs (AMD EPYC).", "The learned potential PET-OMat, screening and relaxations of candidate slabs, 3 runs (at most 128 atoms): from 37 s (1 face) to 2.5 min (12 faces) on 16 vCPUs, summing to 3.7 min.", "r²SCAN+rVV10 single point, 5 runs (cell with vacuum): from 22 s (32 atoms, 16 k-points) to 28 s (40 atoms, 12 k-points) on 16 vCPUs (AMD EPYC), summing to 2.0 min.", "r²SCAN+rVV10 single point, 8 runs: from 7 s (4 atoms, 144 k-points) to 36 s (24 atoms, 16 k-points, cell with vacuum) on 4 vCPUs (AMD EPYC), summing to 2.6 min.", "r²SCAN+rVV10 relaxation in a fixed cell, 6 runs (cell with vacuum): from 16 s (16 atoms, 12 k-points, 4 steps) to 31 s (28 atoms, 6 k-points, 4 steps) on 16 vCPUs (AMD EPYC), summing to 2.4 min.", "r²SCAN+rVV10 single point with band energies, 3 runs (cell with vacuum): from 29 s (32 atoms, 16 k-points, bands at 10 k-points) to 69 s (40 atoms, 12 k-points, bands at 16 k-points) on 16 vCPUs (AMD EPYC), summing to 2.4 min.", "r²SCAN+rVV10 single point with band energies, 2 runs (4 atoms, bands at 1 k-point): 5 s (64 k-points) and 6 s (108 k-points) on 4 vCPUs (AMD EPYC).", "HSE06 single point (4 atoms, 108 k-points): 9 s on 16 vCPUs (AMD EPYC).", "HSE06 single point, 3 runs (cell with vacuum): from 2.3 min (16 atoms, 9 k-points) to 9.8 min (28 atoms, 4 k-points) on 16 vCPUs (AMD EPYC), summing to 18 min.", "Together these used 7.8 vCPU-hours.", "These runs were for 3 cuts of its faces together."]}}